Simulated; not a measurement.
{"subject": "Diffusion of Hf along the coincidence interface of Cu(111) with N-terminated TiN(111)", "series": ["Solutes and the host's own atoms diffusing along the coincidence interface of Cu(111) with N-terminated TiN(111), in which the moving element changes", "Diffusion of Hf along interfaces of Cu (fcc), in which the liner or cap changes"], "method": "Plane-wave PAW r²SCAN, at a cutoff of 510 eV, with no spin–orbit coupling, zero-point energy, tunnelling or entropy. The periodic cell has 147 sites and one defect, 8.8 Å from its images. Its size is fixed, as are the atoms at its second interface, 14.0 Å away through the Cu and 8.9 Å on the other side. The perfect crystal's cell has 108 sites, and meshes that are about as dense. A learned potential proposed the defect's forms and the hops between them, some of several atoms at once, from 4.5 Å into the Cu, where heights are negative, to 1.0 Å beyond the interface. The guest wasn't tried on the sites of the TiN or inside that, where it may lie lower. An optimiser of ours then relaxed on r²SCAN's forces the forms that might be lowest, and the forms and saddles of the lowest routes, aiming at 0.03 eV/Å, on 6 k-points and with a Gaussian smearing of 0.25 eV. Those runs had no spin. It passed by those of the host's hops that the potential, corrected by the case's DFT results, put about 0.3 eV or more under their route's top. Hops in which atoms pass from site to site in a ring round the cell were left out. Each relaxed hop was traced from end to end, in steps that move no atom by more than about 1 Å, so a short one may have no points but its ends and its top. No frequencies were calculated. Each energy is a single point on 36 k-points, with a search for lower electronic states, extrapolated from a smearing of 0.15 eV. There the program solves a few k-points and interpolates to the rest, and the search's trials take a coarser mesh. The other methods are such single points on r²SCAN's deciding structures, on 36 k-points, scaled to their own volume of Cu: PBEsol (480 eV, lengths × 0.9964) and RPBE (480 eV, lengths × 1.0269). Lengths, charges and moments are r²SCAN's. A route is a chain of hops that carries Hf on without end, at least partly along the named direction, and its migration barrier is its highest point over that defect's lowest form. A guest and its vacancy or extra atom travel together, within about half the cell's width, so routes on which they part are left out. Each activation energy counts from the lowest state in its own cell, so where the interface binds the mover it can have a higher one than the crystal and still carry more. An activation energy adds the cost of forming that defect from the lowest state of Hf in the same cell, with the host's atoms taken from or given to the perfect crystal.", "known_errors": "In random cases without a gap, a second search, twice as hard and on another potential, changed the easiest direction's value by 0.03 eV on average (2% of the mean value), and by over 0.1 eV in 4 of 32, and the other direction's by 0.02 eV on average (1% of the mean value), and by over 0.1 eV in 3 of 32. In tests, mostly of metals' grain boundaries, a new search in a cell of about twice the area changed the easiest direction's value by 0.15 eV on average (8% of the mean value), and by over 0.1 eV in 7 of 12, and the other direction's by 0.13 eV on average (6% of the mean value), and by over 0.1 eV in 3 of 11. One ordered boundary or interface at 0 K isn't a real one, which is more disordered and has many routes.", "lab_check": "This sort missed its lab check, of activation energies along wires' interfaces. Differences between liners or caps were off by 0.39 eV, or 128% of their measured size. Real liners and caps are often amorphous, and ours are crystals.", "clean_interface": {"method": "r²SCAN", "surface_cells_of_wire_and_partner": [4, 3], "angle_between_their_shortest_lattice_vectors_deg": 30.0, "wire_strain_percent": 0, "partner_principal_strains_percent": [-2.4, -2.4], "wire_thickness_A": 14.0, "partner_thickness_A": 8.9, "wire_atoms_in_a_full_layer": 12, "wire_atoms_added_at_the_interface": 0, "wires_outer_layers": [{"atoms": 12, "spacing_from_the_partners_first_layer_A": 1.69}], "pairs_across_the_interface": {"Cu-N": {"shortest_A": 1.9, "within_2.44_A": {"pairs_per_nm2": 31.6, "mean_A": 2.13}}, "Cu-Ti": {"shortest_A": 2.81, "within_3.5_A": {"pairs_per_nm2": 27.1, "mean_A": 3.06}}}, "work_of_separation_J_m2": 2.07, "work_of_parting_one_layer_within_the_wire_J_m2": 3.47, "found_by": "learned potentials' searches over translations and the number of the wire's atoms, with the lowest forms relaxed in r²SCAN. The orientation and termination were chosen, and the interface was kept sharp."}, "doubts": ["Some of these results are doubtful; see the notes after them."], "in_the_perfect_crystal": [{"defect": "Hf on a site", "searched": {"PET-MAD": {"starts": 5, "forms": 1}, "r²SCAN": {"forms": 1}}, "forms": [{"form": "A", "Hf": {"neighbours_A": {"Cu": [2.62, 2.62, 2.62, 2.62, 2.62, 2.62, 2.62, 2.62, 2.62, 2.62, 2.62, 2.62]}, "next_atom_beyond_those_A": 3.56, "Voronoi_volume_A3": 12.7, "from_the_nearest_Cu_site_A": 0.0, "Bader_charge_e": 1.55}, "over_the_lowest_form_eV": {"r²SCAN": 0.0}}], "lowest_form_over_the_lowest_state_of_Hf_here_eV": {"r²SCAN": 0.0, "PBEsol": 0.0, "RPBE": 0.0}}, {"defect": "Hf in place of Cu, with one Cu vacancy", "searched": {"PET-MAD": {"starts": 20, "forms": 6, "paths": 10}, "r²SCAN": {"forms": 2, "paths": 2, "further_tops_looked_at": 1}}, "forms": [{"form": "A", "Hf": {"neighbours_A": {"Cu": [2.57, 2.57, 2.57, 2.57, 2.62, 2.62, 2.71, 2.71, 2.71, 2.71, 2.78]}, "next_atom_beyond_those_A": 3.29, "Voronoi_volume_A3": 14.3, "from_the_nearest_Cu_site_A": 0.28, "Bader_charge_e": 1.59}, "emptiest_Cu_site_before_it_was_emptied": {"neighbours_A": {"Cu": [2.53, 2.53, 2.53, 2.53, 2.53, 2.53, 2.53, 2.53, 2.53, 2.53, 2.53, 2.53]}, "next_atom_beyond_those_A": 3.58, "Voronoi_volume_A3": 11.4}, "nearest_atom_to_that_site_now_A": 2.24, "Hf_to_that_A": 2.24, "over_the_lowest_form_eV": {"r²SCAN": 0.0}}, {"form": "B", "Hf": {"neighbours_A": {"Cu": [2.61, 2.62, 2.62, 2.62, 2.62, 2.62, 2.62, 2.63, 2.63, 2.63, 2.63, 2.63]}, "next_atom_beyond_those_A": 3.55, "Voronoi_volume_A3": 12.8, "from_the_nearest_Cu_site_A": 0.02, "Bader_charge_e": 1.55}, "emptiest_Cu_site_before_it_was_emptied": {"neighbours_A": {"Cu": [2.53, 2.53, 2.53, 2.53, 2.53, 2.53, 2.53, 2.53, 2.53, 2.53, 2.53, 2.53]}, "next_atom_beyond_those_A": 3.58, "Voronoi_volume_A3": 11.4}, "nearest_atom_to_that_site_now_A": 2.43, "Hf_to_that_A": 4.36, "over_the_lowest_form_eV": {"r²SCAN": 0.16}}], "lowest_form_over_the_lowest_state_of_Hf_here_eV": {"r²SCAN": 0.95, "PBEsol": 1.04, "RPBE": 0.87}, "main_hops": [{"hop": 1, "between_forms": ["A", "A"], "atoms_that_move_A": [["Hf", 1.96]], "Hf_at_the_top": {"neighbours_A": {"Cu": [2.48, 2.49, 2.49, 2.49, 2.79, 2.79, 2.79, 2.79]}, "next_atom_beyond_those_A": 3.27, "Voronoi_volume_A3": 15.6, "Bader_charge_e": 1.63}, "top_over_its_two_ends_eV": {"r²SCAN": [0.41, 0.41]}, "top_over_the_lowest_form_eV": {"r²SCAN": 0.41}}, {"hop": 2, "between_forms": ["A", "B"], "atoms_that_move_A": [["Cu", 2.41]], "Cu_at_the_top": {"neighbours_A": {"Cu": [2.33, 2.34, 2.34, 2.35]}, "next_atom_beyond_those_A": 2.68, "Voronoi_volume_A3": 14.4, "Bader_charge_e": 0.01}, "top_over_its_two_ends_eV": {"r²SCAN": [0.69, 0.53]}, "top_over_the_lowest_form_eV": {"r²SCAN": 0.69}}], "lowest_route_in_any_direction": {"hops_in_a_repeat": 7, "repeat_A": 2.53, "highest_hop": 2, "migration_barrier_eV": {"r²SCAN": 0.69, "PBEsol": 0.7, "RPBE": 0.58}}}, {"defect": "Hf as an interstitial, or on a site beside an interstitial Cu atom", "not_calculated": "The learned potential put this defect's forms, and any routes that it found, over 1 eV above another's."}], "at_the_interface": [{"defect": "Hf on a site", "searched": {"PET-MAD": {"starts": 20, "forms": 4}, "r²SCAN": {"forms": 1}}, "forms": [{"form": "A", "Hf": {"height_A": -0.46, "neighbours_A": {"N": [2.07, 2.08, 2.17]}, "next_atom_beyond_those_A": 2.58, "Voronoi_volume_A3": 11.4, "from_the_nearest_Cu_site_A": 0.75, "Bader_charge_e": 1.98}, "over_the_lowest_form_eV": {"r²SCAN": 0.0}}], "lowest_form_over_the_lowest_state_of_Hf_here_eV": {"PBEsol": 0.0}}, {"defect": "Hf in place of Cu, with one Cu vacancy", "searched": {"PET-MAD": {"starts": 96, "forms": 60, "paths": 166}, "r²SCAN": {"forms": 12, "paths": 10, "further_tops_looked_at": 2}}, "forms": [{"form": "A", "Hf": {"height_A": -0.47, "neighbours_A": {"N": [2.06, 2.06, 2.15]}, "next_atom_beyond_those_A": 2.54, "Voronoi_volume_A3": 12.6, "from_the_nearest_Cu_site_A": 0.75, "Bader_charge_e": 2.04}, "emptiest_Cu_site_before_it_was_emptied": {"height_A": -0.81, "neighbours_A": {"N": [2.17, 2.18]}, "next_atom_beyond_those_A": 2.51, "Voronoi_volume_A3": 10.9}, "nearest_atom_to_that_site_now_A": 2.19, "Hf_to_that_A": 2.28, "over_the_lowest_form_eV": {"r²SCAN": 0.0}}, {"form": "B", "Hf": {"height_A": -0.45, "neighbours_A": {"N": [2.07, 2.07, 2.14]}, "next_atom_beyond_those_A": 2.57, "Voronoi_volume_A3": 11.8, "from_the_nearest_Cu_site_A": 0.78, "Bader_charge_e": 2.02}, "emptiest_Cu_site_before_it_was_emptied": {"height_A": -0.81, "neighbours_A": {"N": [2.17, 2.18]}, "next_atom_beyond_those_A": 2.51, "Voronoi_volume_A3": 10.9}, "nearest_atom_to_that_site_now_A": 1.93, "Hf_to_that_A": 4.75, "host_atoms_well_off_their_sites": 2, "over_the_lowest_form_eV": {"r²SCAN": 0.03}}, {"form": "C", "Hf": {"height_A": -0.57, "neighbours_A": {"N": [2.05, 2.08]}, "next_atom_beyond_those_A": 2.32, "Voronoi_volume_A3": 12.7, "from_the_nearest_Cu_site_A": 0.54, "Bader_charge_e": 2.04}, "emptiest_Cu_site_before_it_was_emptied": {"height_A": -0.81, "neighbours_A": {"N": [2.17, 2.18]}, "next_atom_beyond_those_A": 2.51, "Voronoi_volume_A3": 10.9}, "nearest_atom_to_that_site_now_A": 2.21, "Hf_to_that_A": 2.29, "over_the_lowest_form_eV": {"r²SCAN": 0.89}}], "lowest_form_over_the_lowest_state_of_Hf_here_eV": {"r²SCAN": 0.0, "PBEsol": 0.04, "RPBE": 0.0}, "main_hops": [{"hop": 1, "between_forms": ["A", "C"], "atoms_that_move_A": [["Hf", 1.9]], "Hf_at_the_top": {"height_A": -0.61, "neighbours_A": {"N": [2.0, 2.11]}, "next_atom_beyond_those_A": 2.49, "Voronoi_volume_A3": 14.0, "Bader_charge_e": 2.06}, "top_over_its_two_ends_eV": {"r²SCAN": [1.66, 0.77]}, "top_over_the_lowest_form_eV": {"r²SCAN": 1.66}}, {"hop": 2, "between_forms": ["one that isn't listed", "one that isn't listed"], "atoms_that_move_A": [["Hf", 1.91]], "Hf_at_the_top": {"height_A": -0.6, "neighbours_A": {"N": [2.01, 2.09]}, "next_atom_beyond_those_A": 2.47, "Voronoi_volume_A3": 13.7, "Bader_charge_e": 2.06}, "top_over_the_lowest_form_eV": {"r²SCAN": 1.66}}], "lowest_route_along_[-101]": {"hops_in_a_repeat": 12, "repeat_A": {"[-101]": 2.53, "[1-21]": 4.38}, "highest_hop": 2, "migration_barrier_eV": {"r²SCAN": 1.66, "PBEsol": 1.63, "RPBE": 1.75}}, "lowest_route_along_[1-21]": {"hops_in_a_repeat": 12, "repeat_A": {"[-101]": 2.53, "[1-21]": 4.38}, "highest_hop": 2, "migration_barrier_eV": {"r²SCAN": 1.66, "PBEsol": 1.63, "RPBE": 1.75}}}, {"defect": "Hf as an interstitial, or on a site beside an interstitial Cu atom", "searched": {"PET-MAD": {"starts": 148, "forms": 50, "paths": 436}, "r²SCAN": {"forms": 4}}, "forms": [{"form": "A", "Hf": {"height_A": -0.44, "neighbours_A": {"N": [2.07, 2.07, 2.16]}, "next_atom_beyond_those_A": 2.58, "Voronoi_volume_A3": 11.5, "from_the_nearest_Cu_site_A": 0.78, "Bader_charge_e": 1.99}, "Cu_atom_farthest_off_a_site": {"height_A": -2.01, "neighbours_A": {"Cu": [2.16, 2.17, 2.2, 2.21, 2.41, 2.42, 2.54]}, "next_atom_beyond_those_A": 2.83, "Voronoi_volume_A3": 10.5, "from_the_nearest_Cu_site_A": 1.25}, "Hf_to_that_A": 5.12, "host_atoms_well_off_their_sites": 5, "over_the_lowest_form_eV": {"r²SCAN": 0.0}}, {"form": "B", "Hf": {"height_A": -0.46, "neighbours_A": {"N": [2.05, 2.09, 2.19]}, "next_atom_beyond_those_A": 2.59, "Voronoi_volume_A3": 11.8, "from_the_nearest_Cu_site_A": 0.71, "Bader_charge_e": 2.01}, "Cu_atom_farthest_off_a_site": {"height_A": 0.09, "neighbours_A": {"N": [1.91, 1.92, 1.95]}, "next_atom_beyond_those_A": 2.22, "Voronoi_volume_A3": 8.8, "from_the_nearest_Cu_site_A": 1.23}, "Hf_to_that_A": 2.84, "host_atoms_well_off_their_sites": 2, "over_the_lowest_form_eV": {"r²SCAN": 0.02}}], "main_hops": [], "lowest_route_along_[-101]": "None was finished.", "lowest_route_along_[1-21]": "None was finished."}], "result": {"in the perfect crystal": {"carried_in_r²SCAN_by": "Hf in place of Cu, with one Cu vacancy", "activation_energy_eV": {"r²SCAN": 1.64, "PBEsol": 1.75, "RPBE": 1.45}}, "along [-101]": {"carried_in_r²SCAN_by": "Hf in place of Cu, with one Cu vacancy", "activation_energy_eV": {"r²SCAN": 1.66, "PBEsol": 1.67, "RPBE": 1.75}}, "along [1-21]": {"carried_in_r²SCAN_by": "Hf in place of Cu, with one Cu vacancy", "activation_energy_eV": {"r²SCAN": 1.66, "PBEsol": 1.67, "RPBE": 1.75}}, "segregation_energy_eV_negative_if_bound": {"r²SCAN": -2.79, "PBEsol": -2.75, "RPBE": -2.99}, "easiest_top_over_the_lowest_state_in_the_perfect_crystal_eV": {"r²SCAN": -1.13, "PBEsol": -1.08, "RPBE": -1.24}, "easiest_direction_less_the_perfect_crystal_eV": {"r²SCAN": 0.02, "PBEsol": -0.08, "RPBE": 0.3}, "agreement": "The methods disagree on the sign. In PBEsol the activation energy is lower along the interface. In RPBE the activation energy is higher along the interface. In r²SCAN the difference is within 0.05 eV of zero. They span 0.38 eV, or 127% of the largest.", "with_the_segregation_energy_counted": {"about": "That difference plus the segregation energy is the change in the activation energy of the flux of Hf, while it's dilute and in equilibrium with the perfect crystal. A strongly bound one soon fills its sites, and then gains less.", "easiest_direction_less_the_perfect_crystal_eV": {"r²SCAN": -2.77, "PBEsol": -2.82, "RPBE": -2.69}, "agreement": "The methods agree on the sign. In r²SCAN, PBEsol and RPBE that flux has a lower activation energy along the interface. They span 0.13 eV, or 5% of the largest."}, "log10_rates": {"about": "The common logarithm of (kT/h) exp(−E/kT), per second, with that activation energy as E. The prefactor is assumed, and entropies and correlation are left out, so it may be off by a few powers of ten.", "at_100_C": {"easiest direction": {"r²SCAN": -9.5, "PBEsol": -9.7, "RPBE": -10.7, "spread": 1.2}, "perfect crystal": {"r²SCAN": -9.3, "PBEsol": -10.7, "RPBE": -6.7, "spread": 4.0}}, "at_400_C": {"easiest direction": {"r²SCAN": 0.7, "PBEsol": 0.6, "RPBE": 0.0, "spread": 0.7}, "perfect crystal": {"r²SCAN": 0.9, "PBEsol": 0.0, "RPBE": 2.3, "spread": 2.3}}}}, "structures": {"of": "Hf in place of Cu, with one Cu vacancy, at the interface, relaxed in r²SCAN", "cell_A": [[7.5849, 4.3791, 0.0], [-7.5849, 4.3791, 0.0], [0.0, 0.0, 22.9093]], "interface_at_z_A": 11.45, "symbols": "Ti Ti Ti N N N Ti Ti Ti N N N Ti Ti Ti N N N Cu Cu Cu Cu Cu Cu Cu Cu Cu Cu Cu Cu N N N Ti Ti Ti N N N Ti Ti Ti N N N N N N Ti Ti Ti N N N Ti Ti Ti N N N N N N Ti Ti Ti N N N Ti Ti Ti N N N Cu Cu Cu Cu Cu Cu Cu Cu Cu Cu Cu Cu Cu Cu Cu Cu Cu Cu Cu Cu Cu Cu Cu Cu Cu Cu Cu Cu Cu Cu Cu Cu Cu Cu Cu Cu Cu Cu Cu Cu Cu Cu Cu Cu Cu Cu Cu Cu Cu Cu Cu Cu Cu Cu Cu Cu Cu Cu Cu Cu Cu Cu Cu Cu Cu Cu Cu Cu Cu Cu Hf", "lowest_form_A": [[1.69, 2.92, 18.44], [1.68, 0.01, 18.44], [4.21, 1.46, 18.44], [-0.0, 2.92, 19.38], [5.05, 0.01, 19.52], [2.52, 1.47, 19.52], [-0.84, 7.3, 18.44], [-0.85, 4.39, 18.44], [1.68, 5.84, 18.44], [-2.53, 7.3, 19.38], [2.52, 4.38, 19.52], [-0.0, 5.84, 19.52], [4.22, 7.3, 18.44], [4.21, 4.39, 18.44], [6.73, 5.84, 18.44], [2.52, 7.3, 19.38], [7.58, 4.38, 19.52], [5.05, 5.84, 19.52], [-0.0, 2.92, 21.28], [1.27, 0.71, 21.13], [3.8, 0.76, 21.13], [2.5, 2.93, 21.13], [-2.53, 7.3, 21.28], [-1.26, 5.09, 21.13], [1.27, 5.14, 21.13], [-0.03, 7.31, 21.13], [2.52, 7.3, 21.28], [3.8, 5.09, 21.13], [6.33, 5.14, 21.13], [5.03, 7.31, 21.13], [0.13, 2.95, 12.23], [5.08, 0.01, 12.29], [2.58, 1.5, 12.28], [3.4, 0.03, 13.38], [0.87, 1.45, 13.43], [3.45, 2.94, 13.5], [1.71, 0.01, 14.67], [4.25, 1.46, 14.68], [1.71, 2.94, 14.68], [2.54, 1.49, 15.92], [0.04, 2.94, 15.9], [5.09, 0.03, 15.87], [0.85, 1.47, 17.13], [3.38, 2.93, 17.13], [3.39, 0.01, 17.11], [-2.52, 7.34, 12.39], [2.57, 4.38, 12.27], [0.04, 5.86, 12.31], [0.86, 4.45, 13.38], [-1.65, 5.86, 13.28], [0.87, 7.33, 13.27], [-0.82, 4.4, 14.64], [1.71, 5.86, 14.66], [-0.82, 7.32, 14.67], [0.02, 5.86, 15.88], [-2.52, 7.31, 15.9], [2.54, 4.38, 15.91], [-1.67, 5.85, 17.12], [0.85, 7.31, 17.12], [0.85, 4.4, 17.12], [2.58, 7.33, 12.36], [7.6, 4.43, 12.32], [5.1, 5.84, 12.28], [5.94, 4.4, 13.36], [3.4, 5.86, 13.36], [5.96, 7.32, 13.31], [4.24, 4.42, 14.68], [6.77, 5.87, 14.66], [4.26, 7.31, 14.65], [5.08, 5.85, 15.88], [2.53, 7.32, 15.88], [7.61, 4.4, 15.89], [3.38, 5.86, 17.11], [5.91, 7.31, 17.11], [5.91, 4.39, 17.12], [1.2, 2.15, 0.31], [2.46, -0.02, 0.31], [4.98, -0.03, 0.26], [3.7, 2.16, 0.3], [2.38, 1.4, 2.37], [1.12, 3.58, 2.35], [-1.41, 3.59, 2.34], [-0.14, 1.39, 2.35], [1.05, 0.63, 4.4], [-0.21, 2.82, 4.39], [2.32, 2.83, 4.41], [3.57, 0.64, 4.41], [2.25, -0.13, 6.47], [0.99, 2.05, 6.44], [3.5, 2.07, 6.48], [4.76, -0.12, 6.44], [0.88, 3.49, 8.47], [2.14, 1.31, 8.56], [-0.35, 1.28, 8.48], [-1.65, 3.51, 8.45], [3.32, 0.62, 10.58], [0.71, 0.38, 10.51], [-0.58, 2.72, 10.4], [-1.33, 6.53, 0.31], [-0.07, 4.36, 0.31], [2.46, 4.35, 0.27], [1.18, 6.54, 0.3], [-0.14, 5.77, 2.37], [-1.4, 7.96, 2.36], [-3.94, 7.97, 2.36], [-2.68, 5.78, 2.35], [-1.48, 5.02, 4.4], [-2.74, 7.21, 4.42], [-0.21, 7.19, 4.42], [1.06, 5.0, 4.41], [-0.29, 4.25, 6.42], [-1.55, 6.44, 6.48], [0.99, 6.42, 6.47], [2.26, 4.24, 6.48], [-1.54, 7.86, 8.57], [-0.35, 5.62, 8.53], [-2.9, 5.7, 8.52], [-4.15, 7.87, 8.58], [-0.24, 6.81, 10.62], [-1.74, 4.9, 10.53], [-2.82, 7.13, 10.52], [3.72, 6.53, 0.32], [4.99, 4.36, 0.32], [7.51, 4.35, 0.26], [6.23, 6.54, 0.3], [4.91, 5.77, 2.37], [3.65, 7.97, 2.36], [1.12, 7.96, 2.35], [2.39, 5.77, 2.36], [3.59, 5.01, 4.44], [2.32, 7.2, 4.42], [4.84, 7.2, 4.41], [6.11, 5.0, 4.41], [4.79, 4.25, 6.51], [3.52, 6.44, 6.5], [6.04, 6.43, 6.45], [7.32, 4.24, 6.46], [3.46, 7.88, 8.56], [4.73, 5.69, 8.58], [2.17, 5.64, 8.56], [0.94, 7.81, 8.5], [4.62, 7.15, 10.73], [5.9, 4.91, 10.63], [3.45, 5.01, 10.57], [2.18, 7.13, 10.51], [1.88, 2.93, 10.99]], "top_of_the_easiest_route_A": [[1.69, 2.92, 18.44], [1.68, 0.01, 18.44], [4.21, 1.46, 18.44], [-0.0, 2.92, 19.38], [5.05, 0.01, 19.52], [2.52, 1.47, 19.52], [-0.84, 7.3, 18.44], [-0.85, 4.39, 18.44], [1.68, 5.84, 18.44], [-2.53, 7.3, 19.38], [2.52, 4.38, 19.52], [-0.0, 5.84, 19.52], [4.22, 7.3, 18.44], [4.21, 4.39, 18.44], [6.73, 5.84, 18.44], [2.52, 7.3, 19.38], [7.58, 4.38, 19.52], [5.05, 5.84, 19.52], [-0.0, 2.92, 21.28], [1.27, 0.71, 21.13], [3.8, 0.76, 21.13], [2.5, 2.93, 21.13], [-2.53, 7.3, 21.28], [-1.26, 5.09, 21.13], [1.27, 5.14, 21.13], [-0.03, 7.31, 21.13], [2.52, 7.3, 21.28], [3.8, 5.09, 21.13], [6.33, 5.14, 21.13], [5.03, 7.31, 21.13], [-0.04, 2.89, 12.35], [5.01, 0.0, 12.26], [2.46, 1.43, 12.3], [3.35, -0.04, 13.34], [0.8, 1.43, 13.38], [3.31, 2.94, 13.55], [1.66, -0.01, 14.67], [4.19, 1.44, 14.67], [1.64, 2.91, 14.68], [2.51, 1.44, 15.91], [-0.01, 2.92, 15.87], [5.02, 0.01, 15.88], [0.82, 1.46, 17.12], [3.35, 2.92, 17.12], [3.36, -0.01, 17.12], [-2.61, 7.27, 12.29], [2.55, 4.27, 12.24], [-0.03, 5.85, 12.3], [0.82, 4.36, 13.27], [-1.71, 5.8, 13.34], [0.81, 7.28, 13.38], [-0.87, 4.37, 14.65], [1.66, 5.82, 14.65], [-0.88, 7.28, 14.66], [-0.02, 5.83, 15.88], [-2.54, 7.28, 15.91], [2.5, 4.38, 15.9], [-1.7, 5.83, 17.12], [0.83, 7.29, 17.12], [0.82, 4.38, 17.12], [2.49, 7.28, 12.36], [7.56, 4.34, 12.26], [5.03, 5.81, 12.31], [5.87, 4.35, 13.35], [3.34, 5.8, 13.3], [5.86, 7.28, 13.35], [4.19, 4.38, 14.67], [6.71, 5.82, 14.66], [4.19, 7.28, 14.65], [5.02, 5.82, 15.87], [2.5, 7.29, 15.89], [7.56, 4.37, 15.89], [3.36, 5.84, 17.12], [5.88, 7.29, 17.11], [5.88, 4.38, 17.12], [1.32, 2.22, 0.3], [2.58, 0.05, 0.3], [5.1, 0.04, 0.26], [3.83, 2.23, 0.32], [2.63, 1.54, 2.36], [1.37, 3.73, 2.36], [-1.18, 3.73, 2.36], [0.09, 1.53, 2.35], [1.41, 0.84, 4.39], [0.14, 3.04, 4.4], [2.68, 3.03, 4.42], [3.94, 0.85, 4.41], [2.72, 0.13, 6.42], [1.44, 2.34, 6.44], [4.0, 2.34, 6.5], [5.25, 0.16, 6.47], [1.55, 3.79, 8.52], [2.71, 1.6, 8.45], [0.21, 1.65, 8.53], [-1.02, 3.88, 8.52], [1.38, 0.89, 10.55], [0.28, 3.18, 10.48], [-1.21, 6.6, 0.31], [0.05, 4.43, 0.31], [2.57, 4.42, 0.26], [1.3, 6.61, 0.32], [0.1, 5.91, 2.37], [-1.16, 8.11, 2.36], [-3.7, 8.11, 2.36], [-2.43, 5.91, 2.36], [-1.12, 5.22, 4.42], [-2.38, 7.41, 4.43], [0.15, 7.41, 4.41], [1.41, 5.22, 4.42], [0.2, 4.53, 6.48], [-1.06, 6.71, 6.48], [1.46, 6.71, 6.48], [2.74, 4.52, 6.48], [-0.95, 8.24, 8.45], [0.29, 6.0, 8.59], [-2.3, 6.04, 8.61], [-3.53, 8.22, 8.58], [0.46, 7.4, 10.68], [1.74, 5.09, 10.61], [-0.93, 5.42, 10.6], [-1.86, 7.81, 10.49], [3.84, 6.6, 0.31], [5.11, 4.43, 0.31], [7.63, 4.42, 0.26], [6.35, 6.61, 0.32], [5.15, 5.92, 2.37], [3.89, 8.11, 2.35], [1.36, 8.11, 2.35], [2.62, 5.91, 2.36], [3.94, 5.22, 4.42], [2.67, 7.4, 4.4], [5.2, 7.41, 4.42], [6.47, 5.23, 4.41], [5.26, 4.54, 6.48], [3.99, 6.71, 6.48], [6.51, 6.72, 6.48], [7.8, 4.54, 6.44], [4.02, 8.25, 8.51], [5.32, 6.07, 8.6], [2.79, 6.01, 8.54], [1.51, 8.2, 8.52], [5.25, 7.82, 10.56], [6.56, 5.6, 10.85], [4.13, 5.37, 10.58], [2.83, 7.52, 10.5], [3.61, 2.22, 10.86]]}, "notes_on_the_results": {"doubts": ["For Hf on a site, at the interface: in its lowest form the two sides have sheared by 0.5 Å, which one defect couldn't do to a wide interface, so its energy depends on the cell's coverage.", "For Hf in place of Cu, with one Cu vacancy, at the interface: in this narrow cell it can travel through its periodic image, by a closed row of displaced atoms or by leaving a part of itself behind, which is no lone defect's route. Such forms, and the hops whose proposed paths do so, were set aside. ", "For Hf in place of Cu, with one Cu vacancy, at the interface: in its lowest form the two sides have sheared by 0.4 Å, which one defect couldn't do to a wide interface, so its energy depends on the cell's coverage.", "For Hf as an interstitial, or on a site beside an interstitial Cu atom, at the interface: in this narrow cell it can travel through its periodic image, by a closed row of displaced atoms or by leaving a part of itself behind, which is no lone defect's route. Such forms, and the hops whose proposed paths do so, were set aside. ", "For Hf as an interstitial, or on a site beside an interstitial Cu atom, at the interface: in its lowest form the two sides have sheared by 0.5 Å, which one defect couldn't do to a wide interface, so its energy depends on the cell's coverage."]}, "run_times": ["search for forms and paths on the learned potential PET-MAD, 22 runs (107 to 148 atoms): 2 to 3,317 s each on 8 vCPUs (AMD EPYC, Intel Xeon).", "search for forms and paths on the learned potential PET-MAD, 5 runs (146 to 148 atoms): 27 to 6,343 s each on 16 vCPUs (AMD EPYC, Intel Xeon).", "force constants on the learned potential PET-MAD, from which DFT's optimiser starts, 16 runs (146 to 148 atoms): 40 to 304 s each on 8 vCPUs (AMD EPYC, Intel Xeon).", "r²SCAN relaxations of forms, paths and saddles in the DFT code, 19 runs (146 to 148 atoms): 11 to 210 s each on one H100.", "r²SCAN single point, with a search for lower electronic states, in the DFT code, 15 runs (107 to 148 atoms): 38 to 55 s each on one H100.", "PBEsol stresses of the perfect crystal, for its lattice, in the DFT code (1 atoms): 4 s on 16 vCPUs (AMD EPYC).", "PBEsol single point, with a search for lower electronic states, in the DFT code, 12 runs (107 to 148 atoms): 22 to 34 s each on one H100.", "RPBE stresses of the perfect crystal, for its lattice, in the DFT code (1 atoms): 5 s on 16 vCPUs (AMD EPYC).", "RPBE single point, with a search for lower electronic states, in the DFT code, 12 runs (107 to 148 atoms): 24 to 43 s each on one H100.", "r²SCAN relaxations of forms, paths and saddles in the DFT code, 5 runs (107 to 108 atoms): 238 to 561 s each on 8 vCPUs (AMD EPYC 9755)."]}